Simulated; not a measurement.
{"formula": "LaSe2", "space_group": "P2_1/c", "property": "band gap under pressure", "method": {"name": "r²SCAN+rVV10, from cells of slightly less and more volume with the shape and atoms relaxed, at 0 K", "program": "dft", "known_error": "In our tests of r²SCAN on nine mostly stiff crystals without moments, the gap's dE/d ln V was on average 1.0 eV from the measured one and its dE/dP 7 meV per GPa, though a soft crystal's error per GPa can be many times that."}, "caution": "The crystal's structure or ground state is in some doubt; see the notes after the results.", "values": {"gap_slope_with_pressure_meV_per_GPa": -56.6, "gap_slope_with_log_volume_eV": 3.86, "least_direct_gap_slope_with_log_volume_eV": 3.3, "hydrostatic_bulk_modulus_GPa": 68.2}, "structure": {"cell": {"a": 8.585, "b": 4.262, "c": 8.516, "beta": 90.16}, "sites": [["La", "4e", 0.2236, 0.2211, 0.3727], ["Se", "4e", 0.1344, 0.7418, 0.1253], ["Se", "4e", 0.4978, 0.6762, 0.384]], "relaxed_in": "r²SCAN+rVV10", "starting_structure": "a calculated one from the Materials Project"}, "ground_state": {"method": "r²SCAN+rVV10", "program": "dft", "energy_above_hull_meV_per_atom": 0, "band_gap_eV": 0.44, "magnetic_order": "none"}, "notes_on_the_results": {"notes": ["With 2% less and more volume (steps of 0.02 in ln V), and the shape and atoms relaxed, the pressure changes by +1.43 and −1.30 GPa, which is a bulk modulus of 68.2 GPa. Each 1% of volume changes a by 0.31%, b by 0.35% and c by 0.35%, and the angles too.", "The r²SCAN+rVV10 gap changes by −79 meV when squeezed and by +75 meV when stretched, so dE/d ln V is 3.86 eV and dE/dP is −56.6 meV per GPa.", "The least direct gap changes by −67 meV when squeezed and by +65 meV when stretched, so its dE/d ln V is 3.30 eV and its dE/dP is −48.5 meV per GPa.", "The remaining notes are on the crystal's structure and ground state.", "In r²SCAN+rVV10, a gap as narrow as this crystal's is often half the real one, or less."]}, "run_times": {"this_property": ["r²SCAN+rVV10 relaxation in a fixed cell, 7 runs (12 atoms, 108 k-points): from 13 s (3 steps) to 23 s (4 steps) on 16 vCPUs (AMD EPYC), summing to 2.1 min.", "r²SCAN+rVV10 single point with band energies, 3 runs (12 atoms, 72 k-points, bands at 46 k-points): 8 to 11 s each on 16 vCPUs (AMD EPYC), summing to 29 s.", "Together these used 42 vCPU-minutes."]}}